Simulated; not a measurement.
{"formula": "BaMg4In", "space_group": "Cmcm", "property": "Bader charges", "method": {"name": "r²SCAN, with Bader's analysis of the density", "program": "our DFT code", "known_error": "In our tests on over 100 crystals, our DFT code's and VASP's mean charges of an element differed by 0.01 e in the median, and by about 0.3 e at most, in perchlorates, where our DFT code's match a calculation with all the electrons."}, "notes": ["Sites are numbered by element in the order of the structure's list, and are given only where an element's atoms differ by 0.05 e or more.", "A Bader charge is not an oxidation state: in a salt it's usually smaller, and in an alloy it also counts how the atoms share the space.", "Our own script averages the atoms' charges, and gives any maximum of the density on a bond between two like atoms of a non-metal or metalloid to those atoms.", "Electrons between the atoms, as in an electride, count as an atom's unless the density has a maximum there."], "structure": {"cell": {"a": 4.852, "b": 18.396, "c": 7.806}, "sites": [["Ba", "4c", 0, 0.3736, 0.25], ["Mg", "4a", 0, 0, 0], ["Mg", "4c", 0, 0.5736, 0.25], ["Mg", "8f", 0, 0.1779, 0.062], ["In", "4c", 0, 0.7305, 0.25]], "relaxed_in": "r²SCAN", "starting_structure": "a calculated one from the Alexandria database"}, "values": {"mean_charges_e": {"Ba": 1.04, "Mg": 0.49, "In": -2.98}, "charges_of_unlike_sites_e": {"Mg1": -0.26, "Mg2": 0.4, "Mg3": 0.9}, "mean_basin_volumes_Å3": {"Ba": 31.3, "Mg": 22.0, "In": 54.9}}, "ground_state": {"method": "r²SCAN", "program": "our DFT code", "energy_above_hull_meV_per_atom": 79, "magnetic_order": "none"}, "run_times": {"this_property": ["Our DFT code, r²SCAN single point with Bader charges (12 atoms, 320 k-points): 13 s on 16 vCPUs (AMD EPYC)."]}}